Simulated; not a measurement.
{"material": "amorphous InYO₃ on GaN", "family": "amorphous insulators on GaN and silicon carbide", "design": {"channel": "GaN", "host": "Y", "guest": "In", "share": 0.5, "nitrogen": 0}, "what": "one periodic stack of amorphous InYO₃ and GaN(0001), with two interfaces", "formula": "Ga120In22Y22H18N120O75", "method": "Quenched from the melt with the learned potential PET-MAD, and partly relaxed in r²SCAN with the channel's inner planes held. The barriers use this stack's line-up, HSE06 edges for the channel, and dielectric-dependent PBE0 edges for the vibrating glass. The channel is two mirrored halves, whose backs are capped with hydrogen and face each other across a gap.", "check_against_measurements": {"summary": "Barriers for holes were compared with 18 photoemission values from three groups, mostly of simple oxides on GaN. A change of insulator within one group's values was 0.63 eV off, against 1.03 eV for predicting no change, but among the metal oxides alone it was hardly better than predicting no change. Barriers for electrons failed the same check (1.6 eV off, no better than no change), and oxynitrides, the interface's own dipole and the other properties are unchecked.", "properties": {"barrier for holes": {"bar": "missed, with an error in a change of 0.63 eV, where 0.5 was allowed and predicting no change gives 1.03", "least_change_taken_as_resolved": "0.65 eV"}}, "failed": {"barrier for electrons": "an error in a change of 1.63 eV, against a bar of 0.50 and 1.60 for predicting no change"}}, "known_limit": "Against 12 measured cases on GaN and SiC, ten of this method's conduction edges were within about 0.8 eV, as often high as low. MgO's was about 3 eV too low, and that of an oxide of Al and Ti 1.5 eV too high. So a change in the barrier for electrons between insulators was no better than predicting none.", "caveats": ["By our own rule, a cell is partly crystallised if its cations' strongest Bragg peak is over half a perfect crystal's. Glassy ones have 0.15 to 0.4 of it, and some lie between.", "The hybrid's gaps of these glasses can miss those of real films by about 2 eV either way. Silica's is 9.9 eV against a measured 8.9 (Afanas'ev and Stesmans, 2000), and MgO's barriers on GaN are 2.3 eV for holes and 0.1 for electrons, against a measured 1.2 and 2.8 (Supardan and colleagues, 2019)."], "quench_ps": 13.8, "partly_crystallised": false, "strongest_bragg_peak_of_the_cations": 0.324, "barriers_ev": {"electrons": -0.892, "holes": 1.749}, "r2scan_gap_at_one_k_point_ev": 1.301, "largest_force_left_ev_angstrom": 0.085, "structure_from_learned_potential": {"lattice_angstrom": [[9.567, 5.524, 0.0], [-9.567, 5.524, 0.0], [0.0, 0.0, 47.79]], "sites_fractional": [["Ga", 0.9976, 0.5034, 0.5884], ["Ga", 0.1712, 0.8326, 0.5872], ["Ga", 0.005, 0.9986, 0.588], ["Ga", 0.1648, 0.3343, 0.5844], ["Ga", 0.3328, 0.6651, 0.5891], ["Ga", 0.3377, 0.1644, 0.588], ["Ga", 0.5005, 0.4938, 0.5866], ["Ga", 0.6607, 0.8247, 0.5861], ["Ga", 0.5095, 0.002, 0.5873], ["Ga", 0.6687, 0.3334, 0.5868], ["Ga", 0.8334, 0.6658, 0.5889], ["Ga", 0.8367, 0.1635, 0.587], ["N", 0.1685, 0.665, 0.5741], ["N", 0.3385, 0.9996, 0.574], ["N", 0.1696, 0.1655, 0.5741], ["N", 0.3362, 0.5008, 0.5738], ["N", 0.4973, 0.83, 0.5738], ["N", 0.5004, 0.3285, 0.5733], ["N", 0.667, 0.6618, 0.5735], ["N", 0.8342, 0.9936, 0.5742], ["N", 0.6727, 0.1689, 0.5733], ["N", 0.8328, 0.5016, 0.5737], ["N", 0.0017, 0.8313, 0.5746], ["N", 0.9971, 0.3354, 0.5733], ["Ga", 0.1671, 0.6661, 0.5333], ["Ga", 0.3341, 0.0001, 0.5332], ["Ga", 0.1673, 0.1659, 0.533], ["Ga", 0.3344, 0.5012, 0.533], ["Ga", 0.4989, 0.8326, 0.533], ["Ga", 0.4999, 0.3323, 0.5328], ["Ga", 0.6673, 0.6658, 0.5329], ["Ga", 0.8336, 0.9992, 0.5332], ["Ga", 0.6676, 0.1672, 0.5328], ["Ga", 0.8335, 0.5006, 0.5332], ["Ga", 0.9999, 0.8326, 0.5335], ["Ga", 0.9987, 0.334, 0.5328], ["N", 0.0, 0.5, 0.5194], ["N", 0.1667, 0.8333, 0.5194], ["N", 0.0, 0.0, 0.5194], ["N", 0.1667, 0.3333, 0.5194], ["N", 0.3333, 0.6667, 0.5194], ["N", 0.3333, 0.1667, 0.5194], ["N", 0.5, 0.5, 0.5194], ["N", 0.6667, 0.8333, 0.5194], ["N", 0.5, 0.0, 0.5194], ["N", 0.6667, 0.3333, 0.5194], ["N", 0.8333, 0.6667, 0.5194], ["N", 0.8333, 0.1667, 0.5194], ["Ga", 0.0, 0.5, 0.4784], ["Ga", 0.1667, 0.8333, 0.4784], ["Ga", 0.0, 0.0, 0.4784], ["Ga", 0.1667, 0.3333, 0.4784], ["Ga", 0.3333, 0.6667, 0.4784], ["Ga", 0.3333, 0.1667, 0.4784], ["Ga", 0.5, 0.5, 0.4784], ["Ga", 0.6667, 0.8333, 0.4784], ["Ga", 0.5, 0.0, 0.4784], ["Ga", 0.6667, 0.3333, 0.4784], ["Ga", 0.8333, 0.6667, 0.4784], ["Ga", 0.8333, 0.1667, 0.4784], ["N", 0.1667, 0.6667, 0.465], ["N", 0.3333, 1.0, 0.465], ["N", 0.1667, 0.1667, 0.465], ["N", 0.3333, 0.5, 0.465], ["N", 0.5, 0.8333, 0.465], ["N", 0.5, 0.3333, 0.465], ["N", 0.6667, 0.6667, 0.465], ["N", 0.8333, 1.0, 0.465], ["N", 0.6667, 0.1667, 0.465], ["N", 0.8333, 0.5, 0.465], ["N", 0.0, 0.8333, 0.465], ["N", 1.0, 0.3333, 0.465], ["Ga", 0.1667, 0.6667, 0.4241], ["Ga", 0.3333, 1.0, 0.4241], ["Ga", 0.1667, 0.1667, 0.4241], ["Ga", 0.3333, 0.5, 0.4241], ["Ga", 0.5, 0.8333, 0.4241], ["Ga", 0.5, 0.3333, 0.4241], ["Ga", 0.6667, 0.6667, 0.4241], ["Ga", 0.8333, 1.0, 0.4241], ["Ga", 0.6667, 0.1667, 0.4241], ["Ga", 0.8333, 0.5, 0.4241], ["Ga", 0.0, 0.8333, 0.4241], ["Ga", 1.0, 0.3333, 0.4241], ["N", 0.0, 0.5, 0.4107], ["N", 0.1667, 0.8333, 0.4107], ["N", 0.0, 0.0, 0.4107], ["N", 0.1667, 0.3333, 0.4107], ["N", 0.3333, 0.6667, 0.4107], ["N", 0.3333, 0.1667, 0.4107], ["N", 0.5, 0.5, 0.4107], ["N", 0.6667, 0.8333, 0.4107], ["N", 0.5, 0.0, 0.4107], ["N", 0.6667, 0.3333, 0.4107], ["N", 0.8333, 0.6667, 0.4107], ["N", 0.8333, 0.1667, 0.4107], ["Ga", 0.0, 0.5, 0.3697], ["Ga", 0.1667, 0.8333, 0.3697], ["Ga", 0.0, 0.0, 0.3697], ["Ga", 0.1667, 0.3333, 0.3697], ["Ga", 0.3333, 0.6667, 0.3697], ["Ga", 0.3333, 0.1667, 0.3697], ["Ga", 0.5, 0.5, 0.3697], ["Ga", 0.6667, 0.8333, 0.3697], ["Ga", 0.5, 0.0, 0.3697], ["Ga", 0.6667, 0.3333, 0.3697], ["Ga", 0.8333, 0.6667, 0.3697], ["Ga", 0.8333, 0.1667, 0.3697], ["N", 0.1667, 0.6667, 0.3563], ["N", 0.3333, 1.0, 0.3563], ["N", 0.1667, 0.1667, 0.3563], ["N", 0.3333, 0.5, 0.3563], ["N", 0.5, 0.8333, 0.3563], ["N", 0.5, 0.3333, 0.3563], ["N", 0.6667, 0.6667, 0.3563], ["N", 0.8333, 1.0, 0.3563], ["N", 0.6667, 0.1667, 0.3563], ["N", 0.8333, 0.5, 0.3563], ["N", 0.0, 0.8333, 0.3563], ["N", 1.0, 0.3333, 0.3563], ["H", 0.3333, 1.0, 0.335], ["H", 0.1667, 0.1667, 0.335], ["H", 0.3333, 0.5, 0.335], ["H", 0.5, 0.8333, 0.335], ["H", 0.6667, 0.6667, 0.335], ["H", 0.6667, 0.1667, 0.335], ["H", 0.8333, 0.5, 0.335], ["H", 0.0, 0.8333, 0.335], ["H", 1.0, 0.3333, 0.335], ["Ga", 0.0054, 0.4985, 0.0012], ["Ga", 0.1682, 0.8333, 0.9993], ["Ga", 0.0068, 0.0076, 0.0006], ["Ga", 0.1709, 0.3363, 0.9994], ["Ga", 0.3425, 0.669, 0.0012], ["Ga", 0.3363, 0.1695, 0.9989], ["Ga", 0.5045, 0.5008, 0.0005], ["Ga", 0.6792, 0.8383, 0.9992], ["Ga", 0.4989, 0.9977, 0.9994], ["Ga", 0.6674, 0.3308, 0.9989], ["Ga", 0.8344, 0.6636, 0.9983], ["Ga", 0.8329, 0.1652, 0.0009], ["N", 0.1726, 0.669, 0.0133], ["N", 0.3329, 0.0005, 0.0129], ["N", 0.1733, 0.1717, 0.0138], ["N", 0.337, 0.5006, 0.014], ["N", 0.5095, 0.8368, 0.0132], ["N", 0.5038, 0.3332, 0.0131], ["N", 0.6721, 0.6677, 0.0133], ["N", 0.8386, 0.0023, 0.0143], ["N", 0.6651, 0.1653, 0.0135], ["N", 0.8354, 0.4982, 0.0127], ["N", 0.0009, 0.8334, 0.0122], ["N", 0.0024, 0.3315, 0.0138], ["Ga", 0.1677, 0.6674, 0.0542], ["Ga", 0.3333, 0.0003, 0.0538], ["Ga", 0.1679, 0.1677, 0.0542], ["Ga", 0.3335, 0.4996, 0.0544], ["Ga", 0.502, 0.8344, 0.054], ["Ga", 0.5005, 0.333, 0.0539], ["Ga", 0.6677, 0.6671, 0.0539], ["Ga", 0.8337, 1.0, 0.0545], ["Ga", 0.6663, 0.1666, 0.054], ["Ga", 0.833, 0.4997, 0.0538], ["Ga", 0.9999, 0.8331, 0.0535], ["Ga", 0.0006, 0.3327, 0.0543], ["N", 0.0, 0.5, 0.0677], ["N", 0.1667, 0.8333, 0.0677], ["N", 0.0, 0.0, 0.0677], ["N", 0.1667, 0.3333, 0.0677], ["N", 0.3333, 0.6667, 0.0677], ["N", 0.3333, 0.1667, 0.0677], ["N", 0.5, 0.5, 0.0677], ["N", 0.6667, 0.8333, 0.0677], ["N", 0.5, 0.0, 0.0677], ["N", 0.6667, 0.3333, 0.0677], ["N", 0.8333, 0.6667, 0.0677], ["N", 0.8333, 0.1667, 0.0677], ["Ga", 0.0, 0.5, 0.1087], ["Ga", 0.1667, 0.8333, 0.1087], ["Ga", 0.0, 0.0, 0.1087], ["Ga", 0.1667, 0.3333, 0.1087], ["Ga", 0.3333, 0.6667, 0.1087], ["Ga", 0.3333, 0.1667, 0.1087], ["Ga", 0.5, 0.5, 0.1087], ["Ga", 0.6667, 0.8333, 0.1087], ["Ga", 0.5, 0.0, 0.1087], ["Ga", 0.6667, 0.3333, 0.1087], ["Ga", 0.8333, 0.6667, 0.1087], ["Ga", 0.8333, 0.1667, 0.1087], ["N", 0.1667, 0.6667, 0.1221], ["N", 0.3333, 1.0, 0.1221], ["N", 0.1667, 0.1667, 0.1221], ["N", 0.3333, 0.5, 0.1221], ["N", 0.5, 0.8333, 0.1221], ["N", 0.5, 0.3333, 0.1221], ["N", 0.6667, 0.6667, 0.1221], ["N", 0.8333, 1.0, 0.1221], ["N", 0.6667, 0.1667, 0.1221], ["N", 0.8333, 0.5, 0.1221], ["N", 0.0, 0.8333, 0.1221], ["N", 1.0, 0.3333, 0.1221], ["Ga", 0.1667, 0.6667, 0.163], ["Ga", 0.3333, 1.0, 0.163], ["Ga", 0.1667, 0.1667, 0.163], ["Ga", 0.3333, 0.5, 0.163], ["Ga", 0.5, 0.8333, 0.163], ["Ga", 0.5, 0.3333, 0.163], ["Ga", 0.6667, 0.6667, 0.163], ["Ga", 0.8333, 1.0, 0.163], ["Ga", 0.6667, 0.1667, 0.163], ["Ga", 0.8333, 0.5, 0.163], ["Ga", 0.0, 0.8333, 0.163], ["Ga", 1.0, 0.3333, 0.163], ["N", 0.0, 0.5, 0.1764], ["N", 0.1667, 0.8333, 0.1764], ["N", 0.0, 0.0, 0.1764], ["N", 0.1667, 0.3333, 0.1764], ["N", 0.3333, 0.6667, 0.1764], ["N", 0.3333, 0.1667, 0.1764], ["N", 0.5, 0.5, 0.1764], ["N", 0.6667, 0.8333, 0.1764], ["N", 0.5, 0.0, 0.1764], ["N", 0.6667, 0.3333, 0.1764], ["N", 0.8333, 0.6667, 0.1764], ["N", 0.8333, 0.1667, 0.1764], ["Ga", 0.0, 0.5, 0.2174], ["Ga", 0.1667, 0.8333, 0.2174], ["Ga", 0.0, 0.0, 0.2174], ["Ga", 0.1667, 0.3333, 0.2174], ["Ga", 0.3333, 0.6667, 0.2174], ["Ga", 0.3333, 0.1667, 0.2174], ["Ga", 0.5, 0.5, 0.2174], ["Ga", 0.6667, 0.8333, 0.2174], ["Ga", 0.5, 0.0, 0.2174], ["Ga", 0.6667, 0.3333, 0.2174], ["Ga", 0.8333, 0.6667, 0.2174], ["Ga", 0.8333, 0.1667, 0.2174], ["N", 0.1667, 0.6667, 0.2308], ["N", 0.3333, 1.0, 0.2308], ["N", 0.1667, 0.1667, 0.2308], ["N", 0.3333, 0.5, 0.2308], ["N", 0.5, 0.8333, 0.2308], ["N", 0.5, 0.3333, 0.2308], ["N", 0.6667, 0.6667, 0.2308], ["N", 0.8333, 1.0, 0.2308], ["N", 0.6667, 0.1667, 0.2308], ["N", 0.8333, 0.5, 0.2308], ["N", 0.0, 0.8333, 0.2308], ["N", 1.0, 0.3333, 0.2308], ["H", 0.3333, 1.0, 0.2521], ["H", 0.1667, 0.1667, 0.2521], ["H", 0.3333, 0.5, 0.2521], ["H", 0.5, 0.8333, 0.2521], ["H", 0.6667, 0.6667, 0.2521], ["H", 0.6667, 0.1667, 0.2521], ["H", 0.8333, 0.5, 0.2521], ["H", 0.0, 0.8333, 0.2521], ["H", 1.0, 0.3333, 0.2521], ["O", 0.1744, 0.5047, 0.7924], ["O", 0.5232, 0.0374, 0.7451], ["O", 0.1912, 0.7824, 0.7969], ["O", 0.1934, 0.163, 0.8356], ["O", 0.2766, 0.5213, 0.8474], ["O", 0.7845, 0.2413, 0.7867], ["O", 0.5262, 0.678, 0.782], ["O", 0.0215, 0.5016, 0.9628], ["O", 0.5765, 0.8718, 0.8882], ["Y", 0.6573, 0.1445, 0.9353], ["In", 0.8516, 0.4818, 0.9411], ["O", 0.0141, 0.0054, 0.6279], ["Y", 0.9458, 0.8571, 0.9366], ["O", 0.4145, 0.8017, 0.8375], ["O", 0.0214, 0.6184, 0.8496], ["In", 0.763, 0.8816, 0.8769], ["O", 0.2997, 0.4369, 0.6704], ["In", 0.1898, 0.3393, 0.8205], ["Y", 0.1267, 0.4755, 0.6502], ["O", 0.9986, 0.5303, 0.6266], ["O", 0.8428, 0.999, 0.7395], ["O", 0.7239, 0.9696, 0.7972], ["In", 0.832, 0.1546, 0.8264], ["Y", 0.84, 0.6762, 0.8371], ["In", 0.2123, 0.7316, 0.7127], ["O", 0.3427, 0.1826, 0.96], ["O", 0.3949, 0.0885, 0.7926], ["O", 0.1624, 0.3844, 0.7359], ["O", 0.8962, 0.038, 0.8504], ["Y", 0.1932, 0.6647, 0.9389], ["O", 0.7227, 0.4029, 0.6865], ["In", 0.5724, 0.7886, 0.8172], ["O", 0.5387, 0.1129, 0.6797], ["Y", 0.021, 0.7336, 0.6544], ["Y", 0.753, 0.7747, 0.7089], ["O", 0.6746, 0.3402, 0.6255], ["O", 0.6253, 0.6251, 0.6761], ["O", 0.6635, 0.7187, 0.8461], ["In", 0.3478, 0.8973, 0.7671], ["O", 0.0181, 0.0308, 0.9626], ["O", 0.354, 0.3839, 0.788], ["O", 0.277, 0.744, 0.8959], ["In", 0.9623, 0.4315, 0.8771], ["O", 0.1438, 0.3309, 0.6223], ["O", 0.7298, 0.505, 0.8062], ["Y", 0.0884, 0.0716, 0.8767], ["O", 0.5687, 0.3266, 0.7605], ["O", 0.4793, 0.0943, 0.9067], ["O", 0.7732, 0.9594, 0.6832], ["In", 0.3045, 0.3658, 0.7096], ["O", 0.1096, 0.1558, 0.6917], ["In", 0.7082, 0.0633, 0.7585], ["O", 0.7116, 0.8382, 0.9607], ["O", 0.168, 0.8286, 0.9598], ["Y", 0.6112, 0.5425, 0.7699], ["O", 0.6396, 0.1471, 0.8399], ["Y", 0.622, 0.2699, 0.8029], ["Y", 0.1364, 0.9876, 0.7139], ["In", 0.5364, 0.6872, 0.9434], ["O", 0.9823, 0.5336, 0.7438], ["O", 0.834, 0.669, 0.6282], ["O", 0.1642, 0.8418, 0.7422], ["O", 0.4826, 0.9971, 0.9611], ["Y", 0.9306, 0.9827, 0.7808], ["O", 0.8581, 0.301, 0.911], ["In", 0.9182, 0.1443, 0.7034], ["O", 0.8362, 0.1408, 0.6252], ["O", 0.3611, 0.6773, 0.9627], ["O", 0.897, 0.9919, 0.9099], ["O", 0.9663, 0.8299, 0.8062], ["In", 0.3222, 0.0137, 0.9377], ["O", 0.4999, 0.4748, 0.625], ["In", 0.3411, 0.218, 0.7656], ["O", 0.4724, 0.5186, 0.7333], ["Y", 0.4718, 0.9894, 0.8676], ["O", 0.0785, 0.599, 0.6835], ["O", 0.8441, 0.6531, 0.9591], ["O", 0.9924, 0.3431, 0.8428], ["Y", 0.9979, 0.3574, 0.7656], ["O", 0.9346, 0.3033, 0.676], ["In", 0.11, 0.781, 0.8823], ["O", 0.3247, 0.6482, 0.6286], ["In", 0.9064, 0.4349, 0.7051], ["O", 0.9914, 0.5905, 0.9082], ["In", 0.6714, 0.4961, 0.6498], ["O", 0.0064, 0.1985, 0.7946], ["O", 0.1759, 0.3406, 0.9609], ["In", 0.2004, 0.64, 0.8259], ["O", 0.1846, 0.8419, 0.6256], ["Y", 0.9874, 0.7004, 0.7687], ["O", 0.2277, 0.8917, 0.6852], ["O", 0.5405, 0.0236, 0.625], ["In", 0.8183, 0.9568, 0.6419], ["In", 0.3352, 0.5506, 0.7613], ["O", 0.8183, 0.1537, 0.963], ["O", 0.6427, 0.7998, 0.6246], ["In", 0.4052, 0.6674, 0.8771], ["Y", 0.1926, 0.208, 0.647], ["O", 0.136, 0.0481, 0.7636], ["O", 0.9249, 0.8043, 0.8756], ["O", 0.8196, 0.2373, 0.7288], ["O", 0.3509, 0.1999, 0.72], ["Y", 0.5671, 0.2234, 0.7175], ["O", 0.6757, 0.3235, 0.9594], ["O", 0.9478, 0.817, 0.6925], ["O", 0.3449, 0.7312, 0.7423], ["O", 0.1452, 0.9471, 0.911], ["O", 0.1657, 0.2425, 0.9051], ["Y", 0.7161, 0.2064, 0.651], ["Y", 0.1991, 0.9853, 0.8164], ["Y", 0.3699, 1.0, 0.649], ["O", 0.506, 0.5035, 0.9625], ["O", 0.3333, 0.1551, 0.6274], ["O", 0.4331, 0.5625, 0.9099], ["Y", 0.9908, 0.1885, 0.936], ["In", 0.48, 0.6241, 0.6478], ["O", 0.2537, 0.9454, 0.8563], ["Y", 0.3393, 0.351, 0.9347], ["O", 0.8105, 0.7168, 0.7521]]}, "structure_after_r2scan": {"lattice_angstrom": [[9.567, 5.524, 0.0], [-9.567, 5.524, 0.0], [0.0, 0.0, 47.79]], "sites_fractional": [["Ga", 0.995, 0.5048, 0.5882], ["Ga", 0.1674, 0.8331, 0.587], ["Ga", 0.0015, 0.9991, 0.5879], ["Ga", 0.1615, 0.3352, 0.5846], ["Ga", 0.3289, 0.6655, 0.5889], ["Ga", 0.334, 0.1659, 0.5878], ["Ga", 0.4972, 0.4941, 0.5866], ["Ga", 0.6572, 0.8243, 0.586], ["Ga", 0.5061, 0.0024, 0.5872], ["Ga", 0.6661, 0.3341, 0.587], ["Ga", 0.8299, 0.6658, 0.5887], ["Ga", 0.8336, 0.1649, 0.5869], ["N", 0.1657, 0.666, 0.574], ["N", 0.3355, 0.0007, 0.5742], ["N", 0.1663, 0.1665, 0.5741], ["N", 0.3332, 0.5015, 0.5739], ["N", 0.4944, 0.8306, 0.5738], ["N", 0.498, 0.3294, 0.5734], ["N", 0.664, 0.6619, 0.5735], ["N", 0.8309, 0.9943, 0.5745], ["N", 0.6695, 0.1694, 0.5734], ["N", 0.8301, 0.5021, 0.5737], ["N", 0.9983, 0.8319, 0.5746], ["N", 0.9945, 0.3363, 0.5734], ["Ga", 0.1668, 0.6663, 0.5332], ["Ga", 0.3339, 0.0003, 0.5332], ["Ga", 0.1669, 0.1662, 0.5329], ["Ga", 0.334, 0.5013, 0.5329], ["Ga", 0.4985, 0.8328, 0.533], ["Ga", 0.4998, 0.3326, 0.5328], ["Ga", 0.667, 0.6659, 0.5328], ["Ga", 0.8333, 0.9993, 0.5331], ["Ga", 0.6671, 0.1674, 0.5328], ["Ga", 0.8332, 0.5005, 0.5331], ["Ga", 0.9994, 0.8327, 0.5333], ["Ga", 0.9984, 0.3342, 0.5327], ["N", 0.0, 0.5, 0.5194], ["N", 0.1667, 0.8333, 0.5194], ["N", 0.0, 0.0, 0.5194], ["N", 0.1667, 0.3333, 0.5194], ["N", 0.3333, 0.6667, 0.5194], ["N", 0.3333, 0.1667, 0.5194], ["N", 0.5, 0.5, 0.5194], ["N", 0.6667, 0.8333, 0.5194], ["N", 0.5, 0.0, 0.5194], ["N", 0.6667, 0.3333, 0.5194], ["N", 0.8333, 0.6667, 0.5194], ["N", 0.8333, 0.1667, 0.5194], ["Ga", 0.0, 0.5, 0.4784], ["Ga", 0.1667, 0.8333, 0.4784], ["Ga", 0.0, 0.0, 0.4784], ["Ga", 0.1667, 0.3333, 0.4784], ["Ga", 0.3333, 0.6667, 0.4784], ["Ga", 0.3333, 0.1667, 0.4784], ["Ga", 0.5, 0.5, 0.4784], ["Ga", 0.6667, 0.8333, 0.4784], ["Ga", 0.5, 0.0, 0.4784], ["Ga", 0.6667, 0.3333, 0.4784], ["Ga", 0.8333, 0.6667, 0.4784], ["Ga", 0.8333, 0.1667, 0.4784], ["N", 0.1667, 0.6667, 0.465], ["N", 0.3333, 1.0, 0.465], ["N", 0.1667, 0.1667, 0.465], ["N", 0.3333, 0.5, 0.465], ["N", 0.5, 0.8333, 0.465], ["N", 0.5, 0.3333, 0.465], ["N", 0.6667, 0.6667, 0.465], ["N", 0.8333, 1.0, 0.465], ["N", 0.6667, 0.1667, 0.465], ["N", 0.8333, 0.5, 0.465], ["N", 0.0, 0.8333, 0.465], ["N", 1.0, 0.3333, 0.465], ["Ga", 0.1667, 0.6667, 0.4241], ["Ga", 0.3333, 1.0, 0.4241], ["Ga", 0.1667, 0.1667, 0.4241], ["Ga", 0.3333, 0.5, 0.4241], ["Ga", 0.5, 0.8333, 0.4241], ["Ga", 0.5, 0.3333, 0.4241], ["Ga", 0.6667, 0.6667, 0.4241], ["Ga", 0.8333, 1.0, 0.4241], ["Ga", 0.6667, 0.1667, 0.4241], ["Ga", 0.8333, 0.5, 0.4241], ["Ga", 0.0, 0.8333, 0.4241], ["Ga", 1.0, 0.3333, 0.4241], ["N", 0.0, 0.5, 0.4107], ["N", 0.1667, 0.8333, 0.4107], ["N", 0.0, 0.0, 0.4107], ["N", 0.1667, 0.3333, 0.4107], ["N", 0.3333, 0.6667, 0.4107], ["N", 0.3333, 0.1667, 0.4107], ["N", 0.5, 0.5, 0.4107], ["N", 0.6667, 0.8333, 0.4107], ["N", 0.5, 0.0, 0.4107], ["N", 0.6667, 0.3333, 0.4107], ["N", 0.8333, 0.6667, 0.4107], ["N", 0.8333, 0.1667, 0.4107], ["Ga", 0.0, 0.5, 0.3697], ["Ga", 0.1667, 0.8333, 0.3697], ["Ga", 0.0, 0.0, 0.3697], ["Ga", 0.1667, 0.3333, 0.3697], ["Ga", 0.3333, 0.6667, 0.3697], ["Ga", 0.3333, 0.1667, 0.3697], ["Ga", 0.5, 0.5, 0.3697], ["Ga", 0.6667, 0.8333, 0.3697], ["Ga", 0.5, 0.0, 0.3697], ["Ga", 0.6667, 0.3333, 0.3697], ["Ga", 0.8333, 0.6667, 0.3697], ["Ga", 0.8333, 0.1667, 0.3697], ["N", 0.1667, 0.6667, 0.3563], ["N", 0.3333, 1.0, 0.3563], ["N", 0.1667, 0.1667, 0.3563], ["N", 0.3333, 0.5, 0.3563], ["N", 0.5, 0.8333, 0.3563], ["N", 0.5, 0.3333, 0.3563], ["N", 0.6667, 0.6667, 0.3563], ["N", 0.8333, 1.0, 0.3563], ["N", 0.6667, 0.1667, 0.3563], ["N", 0.8333, 0.5, 0.3563], ["N", 0.0, 0.8333, 0.3563], ["N", 1.0, 0.3333, 0.3563], ["H", 0.3333, 1.0, 0.335], ["H", 0.1667, 0.1667, 0.335], ["H", 0.3333, 0.5, 0.335], ["H", 0.5, 0.8333, 0.335], ["H", 0.6667, 0.6667, 0.335], ["H", 0.6667, 0.1667, 0.335], ["H", 0.8333, 0.5, 0.335], ["H", 0.0, 0.8333, 0.335], ["H", 1.0, 0.3333, 0.335], ["Ga", 0.0025, 0.4975, 0.0014], ["Ga", 0.166, 0.8344, 0.0001], ["Ga", 0.0041, 0.0086, 0.0005], ["Ga", 0.1686, 0.3361, 0.9995], ["Ga", 0.339, 0.6689, 0.0016], ["Ga", 0.3338, 0.1691, 0.999], ["Ga", 0.5017, 0.4996, 0.0003], ["Ga", 0.6763, 0.8373, 0.9993], ["Ga", 0.4965, 0.9985, 0.9987], ["Ga", 0.6655, 0.3307, 0.9987], ["Ga", 0.833, 0.6635, 0.9985], ["Ga", 0.8285, 0.1639, 0.0006], ["N", 0.1695, 0.6685, 0.0134], ["N", 0.3317, 0.0011, 0.013], ["N", 0.1711, 0.1716, 0.0137], ["N", 0.335, 0.5005, 0.0139], ["N", 0.5074, 0.8374, 0.0128], ["N", 0.5019, 0.333, 0.0128], ["N", 0.6695, 0.6668, 0.013], ["N", 0.8354, 0.0019, 0.0141], ["N", 0.6623, 0.1653, 0.0133], ["N", 0.8333, 0.4979, 0.0126], ["N", 0.9984, 0.8344, 0.0123], ["N", 0.9994, 0.33, 0.0136], ["Ga", 0.1672, 0.6673, 0.0544], ["Ga", 0.3334, 0.0006, 0.0539], ["Ga", 0.1677, 0.1676, 0.0542], ["Ga", 0.3333, 0.4995, 0.0544], ["Ga", 0.502, 0.8349, 0.0539], ["Ga", 0.5003, 0.333, 0.0539], ["Ga", 0.6673, 0.6669, 0.0539], ["Ga", 0.8333, 0.0, 0.0545], ["Ga", 0.6657, 0.1666, 0.054], ["Ga", 0.8326, 0.4996, 0.0539], ["Ga", 0.9994, 0.8333, 0.0537], ["Ga", 0.0001, 0.3324, 0.0543], ["N", 0.0, 0.5, 0.0677], ["N", 0.1667, 0.8333, 0.0677], ["N", 0.0, 0.0, 0.0677], ["N", 0.1667, 0.3333, 0.0677], ["N", 0.3333, 0.6667, 0.0677], ["N", 0.3333, 0.1667, 0.0677], ["N", 0.5, 0.5, 0.0677], ["N", 0.6667, 0.8333, 0.0677], ["N", 0.5, 0.0, 0.0677], ["N", 0.6667, 0.3333, 0.0677], ["N", 0.8333, 0.6667, 0.0677], ["N", 0.8333, 0.1667, 0.0677], ["Ga", 0.0, 0.5, 0.1087], ["Ga", 0.1667, 0.8333, 0.1087], ["Ga", 0.0, 0.0, 0.1087], ["Ga", 0.1667, 0.3333, 0.1087], ["Ga", 0.3333, 0.6667, 0.1087], ["Ga", 0.3333, 0.1667, 0.1087], ["Ga", 0.5, 0.5, 0.1087], ["Ga", 0.6667, 0.8333, 0.1087], ["Ga", 0.5, 0.0, 0.1087], ["Ga", 0.6667, 0.3333, 0.1087], ["Ga", 0.8333, 0.6667, 0.1087], ["Ga", 0.8333, 0.1667, 0.1087], ["N", 0.1667, 0.6667, 0.1221], ["N", 0.3333, 1.0, 0.1221], ["N", 0.1667, 0.1667, 0.1221], ["N", 0.3333, 0.5, 0.1221], ["N", 0.5, 0.8333, 0.1221], ["N", 0.5, 0.3333, 0.1221], ["N", 0.6667, 0.6667, 0.1221], ["N", 0.8333, 1.0, 0.1221], ["N", 0.6667, 0.1667, 0.1221], ["N", 0.8333, 0.5, 0.1221], ["N", 0.0, 0.8333, 0.1221], ["N", 1.0, 0.3333, 0.1221], ["Ga", 0.1667, 0.6667, 0.163], ["Ga", 0.3333, 1.0, 0.163], ["Ga", 0.1667, 0.1667, 0.163], ["Ga", 0.3333, 0.5, 0.163], ["Ga", 0.5, 0.8333, 0.163], ["Ga", 0.5, 0.3333, 0.163], ["Ga", 0.6667, 0.6667, 0.163], ["Ga", 0.8333, 1.0, 0.163], ["Ga", 0.6667, 0.1667, 0.163], ["Ga", 0.8333, 0.5, 0.163], ["Ga", 0.0, 0.8333, 0.163], ["Ga", 1.0, 0.3333, 0.163], ["N", 0.0, 0.5, 0.1764], ["N", 0.1667, 0.8333, 0.1764], ["N", 0.0, 0.0, 0.1764], ["N", 0.1667, 0.3333, 0.1764], ["N", 0.3333, 0.6667, 0.1764], ["N", 0.3333, 0.1667, 0.1764], ["N", 0.5, 0.5, 0.1764], ["N", 0.6667, 0.8333, 0.1764], ["N", 0.5, 0.0, 0.1764], ["N", 0.6667, 0.3333, 0.1764], ["N", 0.8333, 0.6667, 0.1764], ["N", 0.8333, 0.1667, 0.1764], ["Ga", 0.0, 0.5, 0.2174], ["Ga", 0.1667, 0.8333, 0.2174], ["Ga", 0.0, 0.0, 0.2174], ["Ga", 0.1667, 0.3333, 0.2174], ["Ga", 0.3333, 0.6667, 0.2174], ["Ga", 0.3333, 0.1667, 0.2174], ["Ga", 0.5, 0.5, 0.2174], ["Ga", 0.6667, 0.8333, 0.2174], ["Ga", 0.5, 0.0, 0.2174], ["Ga", 0.6667, 0.3333, 0.2174], ["Ga", 0.8333, 0.6667, 0.2174], ["Ga", 0.8333, 0.1667, 0.2174], ["N", 0.1667, 0.6667, 0.2308], ["N", 0.3333, 1.0, 0.2308], ["N", 0.1667, 0.1667, 0.2308], ["N", 0.3333, 0.5, 0.2308], ["N", 0.5, 0.8333, 0.2308], ["N", 0.5, 0.3333, 0.2308], ["N", 0.6667, 0.6667, 0.2308], ["N", 0.8333, 1.0, 0.2308], ["N", 0.6667, 0.1667, 0.2308], ["N", 0.8333, 0.5, 0.2308], ["N", 0.0, 0.8333, 0.2308], ["N", 1.0, 0.3333, 0.2308], ["H", 0.3333, 1.0, 0.2521], ["H", 0.1667, 0.1667, 0.2521], ["H", 0.3333, 0.5, 0.2521], ["H", 0.5, 0.8333, 0.2521], ["H", 0.6667, 0.6667, 0.2521], ["H", 0.6667, 0.1667, 0.2521], ["H", 0.8333, 0.5, 0.2521], ["H", 0.0, 0.8333, 0.2521], ["H", 1.0, 0.3333, 0.2521], ["O", 0.1397, 0.4928, 0.7955], ["O", 0.49, 0.0303, 0.7438], ["O", 0.1618, 0.777, 0.797], ["O", 0.1557, 0.1517, 0.8359], ["O", 0.1884, 0.5192, 0.8613], ["O", 0.7425, 0.2307, 0.7865], ["O", 0.4862, 0.6494, 0.7858], ["O", 0.0144, 0.4982, 0.9629], ["O", 0.5539, 0.8754, 0.8878], ["Y", 0.648, 0.1449, 0.9341], ["In", 0.8468, 0.483, 0.941], ["O", 0.0078, 0.008, 0.6279], ["Y", 0.916, 0.8576, 0.9374], ["O", 0.3786, 0.7791, 0.8388], ["O", 0.9846, 0.6117, 0.8499], ["In", 0.7371, 0.8767, 0.8774], ["O", 0.2856, 0.4359, 0.6708], ["In", 0.1246, 0.3053, 0.8186], ["Y", 0.1148, 0.4736, 0.6507], ["O", 0.9953, 0.5351, 0.6264], ["O", 0.806, 0.9894, 0.7381], ["O", 0.678, 0.9527, 0.7953], ["In", 0.7828, 0.133, 0.8258], ["Y", 0.8051, 0.6615, 0.8384], ["In", 0.2159, 0.7427, 0.7113], ["O", 0.3319, 0.1806, 0.9601], ["O", 0.357, 0.0785, 0.7926], ["O", 0.1188, 0.3783, 0.7356], ["O", 0.858, 0.0193, 0.8475], ["Y", 0.1841, 0.6679, 0.9399], ["O", 0.707, 0.4076, 0.6874], ["In", 0.5435, 0.7773, 0.8188], ["O", 0.5237, 0.117, 0.6798], ["Y", 0.0123, 0.7319, 0.6538], ["Y", 0.7396, 0.7828, 0.7076], ["O", 0.6702, 0.3426, 0.6258], ["O", 0.6122, 0.6276, 0.6763], ["O", 0.6308, 0.7074, 0.848], ["In", 0.3228, 0.8917, 0.7681], ["O", 0.0057, 0.0335, 0.9625], ["O", 0.2923, 0.3557, 0.7879], ["O", 0.2695, 0.7764, 0.8985], ["In", 0.977, 0.4283, 0.8769], ["O", 0.1362, 0.3315, 0.6224], ["O", 0.6819, 0.4924, 0.808], ["Y", 0.065, 0.0642, 0.8781], ["O", 0.5331, 0.3186, 0.7612], ["O", 0.4647, 0.1036, 0.9064], ["O", 0.761, 0.9668, 0.6821], ["In", 0.2677, 0.3578, 0.7105], ["O", 0.0892, 0.1556, 0.6921], ["In", 0.6766, 0.0586, 0.7576], ["O", 0.7047, 0.8314, 0.9603], ["O", 0.1648, 0.8297, 0.9608], ["Y", 0.5863, 0.538, 0.7696], ["O", 0.594, 0.1279, 0.8389], ["Y", 0.5822, 0.2607, 0.8038], ["Y", 0.1184, 0.984, 0.7133], ["In", 0.5234, 0.6827, 0.9441], ["O", 0.9357, 0.525, 0.7462], ["O", 0.8264, 0.6687, 0.6281], ["O", 0.1483, 0.8363, 0.7404], ["O", 0.4767, 0.0005, 0.9604], ["Y", 0.8842, 0.9592, 0.7794], ["O", 0.8588, 0.2965, 0.9102], ["In", 0.8998, 0.148, 0.7045], ["O", 0.8284, 0.1448, 0.6253], ["O", 0.3528, 0.6784, 0.9629], ["O", 0.8787, 0.9991, 0.9089], ["O", 0.9289, 0.8143, 0.8065], ["In", 0.3071, 0.0104, 0.9374], ["O", 0.4919, 0.4759, 0.6252], ["In", 0.304, 0.2044, 0.7651], ["O", 0.4307, 0.5016, 0.7354], ["Y", 0.4344, 0.9808, 0.8694], ["O", 0.0698, 0.6, 0.6846], ["O", 0.8414, 0.6544, 0.9592], ["O", 0.9526, 0.3194, 0.8395], ["Y", 0.9571, 0.3535, 0.7669], ["O", 0.9194, 0.307, 0.6767], ["In", 0.077, 0.7727, 0.884], ["O", 0.3143, 0.6474, 0.6285], ["In", 0.8918, 0.439, 0.7058], ["O", 0.9878, 0.5847, 0.9083], ["In", 0.6622, 0.4978, 0.6501], ["O", 0.9564, 0.1761, 0.7906], ["O", 0.17, 0.3408, 0.9608], ["In", 0.1633, 0.6357, 0.8274], ["O", 0.1755, 0.8437, 0.6253], ["Y", 0.9684, 0.7104, 0.7671], ["O", 0.2158, 0.894, 0.6842], ["O", 0.5317, 0.0246, 0.6252], ["In", 0.8112, 0.9602, 0.6413], ["In", 0.2973, 0.5334, 0.7636], ["O", 0.8043, 0.1497, 0.9627], ["O", 0.6351, 0.8001, 0.6246], ["In", 0.3733, 0.6722, 0.8803], ["Y", 0.1838, 0.2094, 0.6473], ["O", 0.0951, 0.0227, 0.763], ["O", 0.8883, 0.791, 0.878], ["O", 0.7918, 0.2354, 0.7287], ["O", 0.3243, 0.1941, 0.7199], ["Y", 0.5463, 0.2254, 0.7176], ["O", 0.6711, 0.324, 0.9589], ["O", 0.9328, 0.817, 0.6919], ["O", 0.3207, 0.7215, 0.7445], ["O", 0.1203, 0.9437, 0.9119], ["O", 0.1534, 0.2405, 0.9047], ["Y", 0.7042, 0.2044, 0.6515], ["Y", 0.159, 0.974, 0.8165], ["Y", 0.3601, 0.0029, 0.6483], ["O", 0.4966, 0.4996, 0.9619], ["O", 0.325, 0.1585, 0.6272], ["O", 0.4171, 0.5646, 0.91], ["Y", 0.9809, 0.1967, 0.9361], ["In", 0.4686, 0.6236, 0.6476], ["O", 0.2152, 0.9376, 0.8565], ["Y", 0.3285, 0.3461, 0.9345], ["O", 0.7829, 0.7225, 0.7523]]}, "definitions": "The barrier for holes is the channel's valence edge less the insulator's, and that for electrons is the insulator's conduction edge less the channel's. By our own rule, the glass's valence edge passes over one filled level for every 20 anions, which in oxides usually puts it 0.2 to 0.7 eV under the highest, and with nitrogen can put it further. Its conduction edge passes over up to as many empty levels that are spread over fewer than ten atoms.", "run_times": ["r²SCAN and HSE06 on the channel's crystal (4 atoms): 11 s on 16 vCPUs (Intel Xeon).", "melt, quench and vibrations of the glass with PET-MAD, 6 runs (105 atoms): 1,667 to 2,089 s each on 4 vCPUs (AMD EPYC).", "r²SCAN relaxation of the glass in the DFT code, 6 runs (105 atoms): 110 to 444 s each on 16 vCPUs (AMD EPYC, Intel Xeon).", "levels of the glass in the DFT code, once with HSE06 and twice with dielectric-dependent PBE0, 6 runs (105 atoms): 221 to 501 s each on 16 vCPUs (AMD EPYC, Intel Xeon).", "melt and quench of the insulator on the channel with PET-MAD, 10 runs (287 atoms): 706 to 2,665 s each on 16 vCPUs (AMD EPYC, Intel Xeon).", "r²SCAN relaxation of the stack in the DFT code, 10 runs (377 atoms): 378 to 695 s each on 16 vCPUs (AMD EPYC)."]}